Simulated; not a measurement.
{"formula": "Mg3ZnTe4", "space_group": "P-43m", "property": "point defect", "of": {"defect": "Mg on Zn's site"}, "method": {"name": "r²SCAN+rVV10 supercell at one k-point, searched from several starting structures in PBEsol, corrected for its size, and set against HSE06's band edges", "program": "VASP 6.6.1, with our DFT code for the band edges and the permittivity, and pydefect 0.10.1 for the correction", "known_error": "This sort of defect wasn't checked systematically, but donors' levels deeper than 0.1 eV were 0.4 eV from measured ones on average, and anion vacancies' 0.6 eV; formation energies were 0.5 eV off for Schottky and Frenkel pairs, nearly all in halides, and a like calculation of neutral oxygen vacancies was 0.8 eV off."}, "notes": ["Charges from +2 to −2 were calculated, in a supercell of 48 atoms whose images lie 11.0 Å apart. There, at one k-point, VASP relaxed 14 defect structures with PBEsol, and then, with r²SCAN+rVV10, the best at each charge that the defect held. A relaxation stops, often at its first step in the second functional, once it is predicted to gain under 4 meV more in the first or 8 meV in the second, and that gain is counted. One that runs out of steps may have up to 50 meV left. The size correction (after Kumagai and Oba) uses a static permittivity of 8.0.", "An electron that might trap itself beside it wasn't sought. Only the nearest neighbours are listed, so longer bonds may be left out. HSE06 often makes so wide a gap too narrow, by a few tenths of an eV or, in the widest, by over 2 eV, so levels may lie further from one edge or both than is given, and one just inside the true gap may be missed. The edges' error also passes into the formation energies of charged states, and of those with a shallow or localised carrier.", "The remaining notes are on the crystal's structure and ground state.", "The gap in r²SCAN+rVV10 is typically 20 to 30% too narrow, by our tests.", "With spin–orbit coupling a gap in r²SCAN+rVV10 is usually too narrow, so it needn't be nearer the real one than the gap without."], "caution": "Some of these results are doubtful; see the notes after them.", "values": {"host_band_gap_eV": 2.82, "stable_charges": [0], "transition_levels": [], "formation_energy_with_fermi_level_at_valence_band_top_eV": {"0": -0.11}, "formation_energy_with_fermi_level_in_mid_gap_eV": -0.11, "growth_for_these_energies": {"favours_the_defect": "most", "chemical_potentials_from_elements_at_0_K_eV": {"Mg": -0.99, "Zn": 0.0}, "in_equilibrium_with": ["the phases into which the crystal would decompose, in its place", "solid MgTe from the Materials Project"]}}, "structure": {"cell": {"a": 6.351}, "sites": [["Mg", "3c", 0, 0.5, 0.5], ["Zn", "1a", 0, 0, 0], ["Te", "4e", 0.242, 0.242, 0.242]], "relaxed_in": "r²SCAN+rVV10", "starting_structure": "a calculated one from the Alexandria database"}, "ground_state": {"method": "r²SCAN+rVV10", "program": "our DFT code", "energy_above_hull_meV_per_atom": 15, "magnetic_order": "none"}, "notes_on_the_results": {"notes": ["Its formation energy is below zero at every Fermi level, so either the crystal takes up this defect in bulk, or a competing phase that would limit it isn't listed.", "Aligned by the mean electrostatic potential, HSE06's valence-band top lies 0.27 eV below r²SCAN+rVV10's, and its conduction-band bottom 0.15 eV above r²SCAN+rVV10's, whose gap is 2.40 eV with the supercell's settings. These values leave out spin–orbit coupling, which narrows the ground state's gap by 0.26 eV. Unless it is said below, a deep level stays put while those edges move, so its depth changes by that edge's shift.", "The defect is neutral at every Fermi level, with no level in the gap.", "At a charge of 0, it has 4 Te at 2.80 Å, where Zn had 4 Te at 2.66 Å.", "These energies put the crystal 15 meV per atom above its competing phases, which is within the functional's error, so the chemical potentials are those at which those phases coexist.", "With the Fermi level at the valence-band top, the formation energy is 1.03 eV at a charge of +2. By these runs that charge is never stable, and in a larger cell the defect may not keep it."]}, "run_times": {"this_property": ["Our DFT code, r²SCAN single point, 2 runs (8 atoms): 4 s (32 k-points) and 30 s (256 k-points) on 4 vCPUs (Intel Xeon).", "Our DFT code, r²SCAN single point with band energies, 3 runs (8 atoms): from 7 s (32 k-points, bands at 4 k-points) to 11 s (32 k-points, bands at 19 k-points) on 4 vCPUs (Intel Xeon), summing to 25 s.", "Our DFT code, HSE06 single point (8 atoms, 32 k-points): 23 s on 16 vCPUs (Intel Xeon).", "Our DFT code, r²SCAN DFPT Γ-point phonons, permittivity and Born charges with their ground state (8 atoms, 54 k-points, 96-point k-mesh for the field's response in a reduced basis): 14 min on 4 vCPUs (Intel Xeon).", "pydefect, finite-size charge corrections, 18 runs: 2 to 3 s each on 4 vCPUs (Intel Xeon), summing to 37 s.", "Its runs, timed or not, include those on the perfect crystal, and any on an element, but not those behind its hull of competing phases."]}}